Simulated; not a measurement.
{"formula": "Al3BN4", "space_group": "Cm", "property": "Raman spectrum", "method": {"name": "harmonic modes at Γ, from force constants, Born charges and Raman tensors by perturbation theory in r²SCAN, with Placzek's formula for a powder's areas at 532 nm and 300 K, off resonance", "program": "The DFT code, with our own scripts for the modes, their symmetries and their areas", "known_error": "In our tests on 40 insulators, half of 110 measured Raman lines were met within 1.4%, and nine in ten within 7%; none of those crystals had an imaginary mode at Γ."}, "notes": ["Strongest means of largest area. Widths aren't calculated, and a narrow line may stand taller.", "A mode whose frequency is imaginary or zero has no Raman strength.", "Only a few kinds of bond are examined in naming a mode's motion, so it may also stretch others.", "A negative frequency is an imaginary one.", "Wavevectors q are in the reciprocal axes of the conventional cell.", "The remaining notes are on the crystal's structure and ground state.", "The gap in r²SCAN is typically 20 to 30% too narrow, by our tests."], "caution": "Some of these results are doubtful; see the notes after them.", "values": {"lines_allowed_by_symmetry": 21, "strongest_line_cm-1": null, "strongest_line_percent_of_area": null, "strongest_line_efficiency_1e-9_per_cm_per_sr": null, "total_efficiency_1e-9_per_cm_per_sr": null, "lines": [{"frequency_cm-1": -141, "symmetry": "A″", "area_percent_of_strongest": null, "kinetic_energy_and_motion": "N 55%, B 41%; stretches B–N"}, {"frequency_cm-1": 252, "symmetry": "A′", "area_percent_of_strongest": null, "kinetic_energy_and_motion": "Al 77%, N 23%"}, {"frequency_cm-1": 255, "symmetry": "A″", "area_percent_of_strongest": null, "kinetic_energy_and_motion": "Al 68%, N 29%"}, {"frequency_cm-1": 313, "symmetry": "A′", "area_percent_of_strongest": null, "kinetic_energy_and_motion": "Al 60%, N 31%"}, {"frequency_cm-1": 321, "symmetry": "A″", "area_percent_of_strongest": null, "kinetic_energy_and_motion": "Al 68%, N 31%"}, {"frequency_cm-1": 359, "symmetry": "A′", "area_percent_of_strongest": null, "kinetic_energy_and_motion": "Al 56%, N 34%"}, {"frequency_cm-1": 434, "symmetry": "A″", "area_percent_of_strongest": null, "kinetic_energy_and_motion": "B 44%, N 28%, Al 28%"}, {"frequency_cm-1": 585, "symmetry": "A′", "area_percent_of_strongest": null, "kinetic_energy_and_motion": "Al 52%, N 47%"}, {"frequency_cm-1": 589, "symmetry": "A′", "area_percent_of_strongest": null, "kinetic_energy_and_motion": "Al 54%, N 45%"}, {"frequency_cm-1": 626, "symmetry": "A′", "area_percent_of_strongest": null, "kinetic_energy_and_motion": "Al 64%, N 34%"}, {"frequency_cm-1": 671, "symmetry": "A′", "area_percent_of_strongest": null, "kinetic_energy_and_motion": "N 57%, B 27%, Al 15%; stretches B–N"}, {"frequency_cm-1": 691, "symmetry": "A″", "area_percent_of_strongest": null, "kinetic_energy_and_motion": "N 75%, Al 24%"}, {"frequency_cm-1": 695, "symmetry": "A′", "area_percent_of_strongest": null, "kinetic_energy_and_motion": "N 57%, Al 39%"}, {"frequency_cm-1": 718, "symmetry": "A′", "area_percent_of_strongest": null, "kinetic_energy_and_motion": "N 71%, Al 21%"}, {"frequency_cm-1": 751, "symmetry": "A″", "area_percent_of_strongest": null, "kinetic_energy_and_motion": "N 74%, Al 23%"}, {"frequency_cm-1": 769, "symmetry": "A′", "area_percent_of_strongest": null, "kinetic_energy_and_motion": "N 93%"}, {"frequency_cm-1": 799, "symmetry": "A′", "area_percent_of_strongest": null, "kinetic_energy_and_motion": "N 50%, B 34%, Al 15%"}, {"frequency_cm-1": 804, "symmetry": "A″", "area_percent_of_strongest": null, "kinetic_energy_and_motion": "N 70%, Al 30%"}, {"frequency_cm-1": 814, "symmetry": "A′", "area_percent_of_strongest": null, "kinetic_energy_and_motion": "N 46%, B 35%, Al 19%"}, {"frequency_cm-1": 841, "symmetry": "A′", "area_percent_of_strongest": null, "kinetic_energy_and_motion": "N 69%, B 25%"}, {"frequency_cm-1": 849, "symmetry": "A′", "area_percent_of_strongest": null, "kinetic_energy_and_motion": "N 67%, B 27%"}], "optical_modes_by_where_symmetry_allows_them": {"Raman and infrared": "14A′ + 7A″"}, "mean_electronic_permittivity": 4.46}, "structure": {"cell": {"a": 10.835, "b": 2.993, "c": 5.17, "beta": 117.64}, "sites": [["Al", "2a", 0, 0, 0], ["Al", "2a", 0.2391, 0, 0.5791], ["Al", "2a", 0.4838, 0, 0.4781], ["B", "2a", 0.7332, 0, 0.0493], ["N", "2a", 0.0495, 0, 0.3857], ["N", "2a", 0.2869, 0, 0.2625], ["N", "2a", 0.5668, 0, 0.8904], ["N", "2a", 0.7998, 0, 0.8281]], "relaxed_in": "r²SCAN", "starting_structure": "an ordered model of a disordered alloy, made by putting other elements into a structure from the Materials Project or the Crystallography Open Database and relaxing it with the learned potential PET-OMat"}, "ground_state": {"method": "r²SCAN", "program": "dft", "energy_above_hull_meV_per_atom": 259, "magnetic_order": "none"}, "notes_on_the_results": {"notes": ["By the unsettled areas, the line of largest area above 50 cm⁻¹, at 769 cm⁻¹ and of symmetry A′, has an efficiency of 59.0 × 10⁻⁹ per cm and steradian, and 23% of the area of all the transverse lines above 50 cm⁻¹. Together, they have 259 × 10⁻⁹ per cm and steradian.", "No strongest line or area counts as a value, since the structure is unstable as calculated.", "In the vibration at 769 cm⁻¹, with the largest move of an atom taken as 0.1 Å, the first-order changes of length include +0.04 to +0.11 Å for B–N (1.60 to 1.79 Å long, and changing most at 1.60) and −0.07 to +0.04 Å for Al–N (1.81 to 1.93 Å long, and changing most at 1.86).", "An imaginary frequency means that in r²SCAN the crystal would distort along that vibration. Moving the atoms along the vibration at 141i cm⁻¹ would lower the space group to P1.", "Polar modes are given at their transverse frequencies, with only the Raman area that is scattered within about 15 cm⁻¹ of those. Their longitudinal and oblique waves scatter at other frequencies, up to 1021 cm⁻¹, and are left out of the lines, the total and the shares.", "Its harmonic spectrum, by frozen waves, has a mode of 200i cm⁻¹ at q = (0, 0, 1/2), so the crystal may distort at 0 K, and all of this is for the undistorted structure."]}, "run_times": {"this_property": ["r²SCAN DFPT Γ-point phonons, permittivity and Born charges with their ground state (8 atoms, 135 k-points, further k-points of its own for the field's response): 9 s on 16 vCPUs (Intel Xeon).", "r²SCAN DFPT Raman tensors and χ⁽²⁾ with their ground state (8 atoms, 108 k-points, 320-point k-mesh for the density and further k-points of its own for the field's response): 22 s on 16 vCPUs (AMD EPYC).", "Together these used 8.3 vCPU-minutes."]}}